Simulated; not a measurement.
{"formula": "RbNdTe2", "space_group": "R-3m", "property": "quasiparticle band gap", "method": {"name": "G₀W₀ from r²SCAN, without phonons or spin–orbit coupling, but for the values that name the coupling", "program": "our DFT code", "known_error": "In our tests on six semiconductors with 4f electrons in the core, G₀W₀ from r²SCAN missed the measured optical gap by up to 0.5 eV, either way."}, "notes": ["The 4f electrons of Nd are held in the core, so this is the gap between the other bands, and any 4f level inside it is missed. There is no harder PAW file with that core, so every run has the usual one for Nd.", "Spin–orbit coupling on Te can narrow the gap by tenths of an eV or more where its p or d states form a band edge, above all a degenerate one.", "Excitons absorb light below this gap: by some tens of meV in a covalent semiconductor, by up to several tenths of an eV in an oxide, and by 1 to 4 eV where molecular ions or separate groups, such as NO₂⁻ or VO₄³⁻, hold them.", "Our DFT code gives the quasiparticle levels, and our own scripts extrapolate them in plane waves and k-points and interpolate them onto a denser mesh of k-points.", "Coordinates of k are in the reciprocal axes of the conventional cell.", "The remaining notes are on the crystal's structure and ground state.", "Nd is calculated as trivalent, with its 4f electrons held in the core, so their moment and levels are left out. Its PAW file is pslibrary's, regenerated with an added f projector that was set by agreement with VASP.", "The ground state's values with spin–orbit coupling are our DFT code's without it, plus the changes that VASP finds in r²SCAN, since our DFT code can't add it with our PAW files that hold 4f electrons in the core."], "caution": "Some of these results are doubtful; see the notes after them.", "structure": {"cell": {"a": 4.608, "c": 25.35}, "sites": [["Rb", "3a", 0, 0, 0], ["Nd", "3b", 0, 0, 0.5], ["Te", "6c", 0, 0, 0.2361]], "relaxed_in": "r²SCAN+rVV10", "starting_structure": "a measured one from the Crystallography Open Database"}, "values": {"band_gap_eV": 2.61, "gap_type": "indirect", "valence_top_at": "Γ", "conduction_bottom_at": "zone-boundary point k = (0, 0.5, 1)", "least_direct_gap_eV": 3.35, "least_direct_gap_at": "zone-boundary point k = (0, 0.5, 1)", "numerical_error_eV": 0.06, "quasiparticle_weight_at_valence_top": 0.78, "quasiparticle_weight_at_conduction_bottom": 0.79, "gap_between_the_same_states_in_r²SCAN_eV": 1.57, "gap_between_the_same_states_with_bare_exchange_eV": 7.1, "band_gap_with_spin_orbit_eV": 2.32, "least_direct_gap_with_spin_orbit_eV": 3.14}, "ground_state": {"method": "r²SCAN+rVV10", "program": "our DFT code", "energy_above_hull_meV_per_atom": 0, "band_gap_eV": 1.54, "band_gap_with_spin_orbit_eV": 1.25, "magnetic_order_without_4f_moments": "none"}, "notes_on_the_results": {"notes": ["G₀W₀ starts from r²SCAN without rVV10, whose gap on this structure is 1.57 eV.", "On 108 k-points, with the screening and the empty bands cut off at 100 eV, G₀W₀'s gap is an unconverged 2.43 eV. Extrapolating the mesh, from 32 and 108 points, changes that by +0.01 eV. Extrapolating the basis, by runs with harder PAW files and cutoffs of up to 260 eV on a coarser mesh, and by a remainder that is fitted to higher cutoffs in small cells, changes it by +0.17 eV. The numerical error is about ±0.06 eV, mostly from the basis.", "The gap with spin–orbit coupling is G₀W₀'s, less the 0.29 eV that the coupling takes from the gap in VASP's r²SCAN on this structure. That is only an estimate, and may be too wide, since VASP's band edges weren't searched for. The least direct gap with it is estimated in the same way. The coupling can't be added in our DFT code, since our PAW files with 4f electrons in the core are only scalar-relativistic.", "The remaining notes are on the crystal's structure and ground state.", "The ground state's band edges weren't searched for again with spin–orbit coupling, so its gap with that may be too wide."]}, "run_times": {"this_property": ["Our DFT code, G₀W₀@r²SCAN quasiparticle energies with their ground state, 6 runs (4 atoms): from 7 s (4 k-points, 379 bands, 100 eV screening cutoff) to 44 s (4 k-points, 1,506 bands, 260 eV screening cutoff) on 4 vCPUs (AMD EPYC), summing to 1.7 min.", "Our DFT code, G₀W₀@r²SCAN quasiparticle energies with their ground state (4 atoms, 108 k-points, 379 bands, 100 eV screening cutoff): 15 s on 16 vCPUs (Intel Xeon).", "Our DFT code, r²SCAN+rVV10 single point with band energies (4 atoms, 64 k-points, bands at 18 k-points): 9 s on 4 vCPUs (AMD EPYC).", "Together these used 11 vCPU-minutes."]}}